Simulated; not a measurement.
{"formula": "C6H15CdN9O3", "space_group": "Cc", "property": "band gap", "method": {"name": "HSE06, without phonons or spin–orbit coupling, but for the values that name the coupling", "program": "dft", "known_error": "In our tests on crystals of molecules or rare-gas atoms, HSE06's gap was 2 to 4.6 eV narrower than our G₀W₀'s and 3.8 narrower than one measured band gap, though 0.3 above one edge of absorption."}, "notes": ["HSE06's band edges were sought on its k-mesh, at points where the ground state's bands lie at or near their edges, and where its own levels pointed to a narrower gap. So a place that symmetry doesn't fix is usually taken from those bands, and is only rough.", "Coordinates of k are in the reciprocal axes of the conventional cell."], "structure": {"cell": {"a": 13.029, "b": 7.566, "c": 12.29, "beta": 98.97}, "sites": [["Cd", "4a", 0.008, 0.1494, -0.0029], ["C", "4a", 0.0014, 0.5074, 0.8098], ["C", "4a", 0.0639, 0.463, 0.4202], ["C", "4a", 0.3038, 0.3566, 0.3102], ["C", "4a", 0.3045, 0.4423, 0.81], ["C", "4a", 0.3341, 0.3545, 0.9185], ["C", "4a", 0.3979, 0.0858, 0.3112], ["O", "4a", 0.1158, 0.0206, 0.8716], ["O", "4a", 0.1224, 0.0159, 0.1431], ["O", "4a", 0.3747, 0.2052, 0.5846], ["N", "4a", 0.0807, 0.4189, 0.0025], ["N", "4a", 0.1121, 0.3129, 0.4525], ["N", "4a", 0.1402, 0.4983, 0.0866], ["N", "4a", 0.1591, 0.3411, 0.5563], ["N", "4a", 0.2929, 0.2038, 0.9474], ["N", "4a", 0.3459, 0.1622, 0.0465], ["N", "4a", 0.4156, 0.2829, 0.0779], ["N", "4a", 0.4094, 0.406, 0.9988], ["N", "4a", 0.4085, 0.2784, 0.3248], ["H", "4a", 0.0468, 0.4334, 0.7571], ["H", "4a", 0.114, 0.0117, 0.2211], ["H", "4a", 0.1203, 0.1041, 0.3984], ["H", "4a", 0.1352, 0.1064, 0.6241], ["H", "4a", 0.1843, 0.0787, 0.8966], ["H", "4a", 0.2273, 0.3959, 0.7743], ["H", "4a", 0.2649, 0.3072, 0.3764], ["H", "4a", 0.2589, 0.312, 0.2321], ["H", "4a", 0.305, 0.2546, 0.5808], ["H", "4a", 0.3645, 0.0763, 0.5772], ["H", "4a", 0.346, 0.0562, 0.2345], ["H", "4a", 0.3565, 0.3956, 0.7538], ["H", "4a", 0.3606, 0.0362, 0.3784], ["H", "4a", 0.4443, 0.323, 0.2618], ["H", "4a", 0.4867, 0.1359, 0.77]], "relaxed_in": "r²SCAN+rVV10", "starting_structure": "a measured one from the Crystallography Open Database"}, "values": {"band_gap_eV": 5.97, "gap_type": "indirect, but nearly direct", "valence_top_at": "zone-boundary point k = (1, 0, 0)", "conduction_bottom_at": "near k = (1, 0.27, 0)", "least_direct_gap_eV": 5.99, "least_direct_gap_at": "near k = (1, 0.2, 0)", "band_gap_with_spin_orbit_eV": 5.97}, "ground_state": {"method": "r²SCAN+rVV10", "program": "dft", "energy_above_hull_meV_per_atom": 181, "band_gap_eV": 4.68, "magnetic_order": "none"}, "notes_on_the_results": {"notes": ["At their nearest, the two edges' k-points lie 0.22 Å⁻¹ apart.", "Spin–orbit coupling doesn't change the gap in r²SCAN on this structure, and so is taken not to change HSE06's.", "The remaining notes are on the crystal's structure and ground state.", "Its volume ends 8% smaller than in the measured structure from which it began. The calculation leaves out thermal and zero-point expansion."]}, "run_times": {"this_property": ["HSE06 single point with band energies (68 atoms, 15 k-points, bands at 6 k-points): 55 s on 16 vCPUs (AMD EPYC 9R45).", "r²SCAN single point, 2 runs (68 atoms): 25 s (18 k-points) and 75 s (75 k-points) on 4 vCPUs.", "r²SCAN single point with band energies (68 atoms, 18 k-points, bands at 56 k-points): 40 s on 16 vCPUs (AMD EPYC).", "r²SCAN single point with band energies (68 atoms, 18 k-points, bands at 42 k-points): 2.7 min on 4 vCPUs (Intel Xeon 6975P-C).", "r²SCAN+SOC single point with band energies (68 atoms, 18 k-points, with a search for the band edges over many further k-points): 4.1 min on 16 vCPUs (Intel Xeon).", "Together these used 1.8 vCPU-hours.", "Of these, the runs added for a study of the band edges with spin–orbit coupling (methods run: r²SCAN, r²SCAN+SOC) used 94 vCPU-minutes.", "A calculation may also rest on runs that weren't added for it."]}}